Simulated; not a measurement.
{"formula": "Nb6NiRu5", "space_group": "C2/m", "property": "plasma frequency and Fermi velocity", "method": {"name": "r²SCAN", "program": "The DFT code and BoltzTraP2 26.3.1", "known_error": "In our tests on 28 metals, its plasma frequencies missed the measured ones by 13% in the median and were mostly too high, most of all in the magnets Fe and FeSn, at 1.7 and 2.6 times the measured."}, "notes": ["BoltzTraP2 interpolated the bands from 14355 irreducible k-points. The sums over the Fermi surface are at 300 K, without spin–orbit coupling. The plasma frequency is Drude's, unscreened. All electrons are taken to have one mean free path λ, which isn't calculated. Correlations that make electrons heavier are left out."], "values": {"plasma_frequency_eV": 3.23, "rms_fermi_velocity_1e5_m_per_s": 3.02, "resistivity_times_mean_free_path_1e-16_ohm_m2": 16.1, "lowest_plasma_frequency_eV": 2.9, "highest_plasma_frequency_eV": 3.5, "resistivity_times_mean_free_path_along_best_axis_1e-16_ohm_m2": 13.7, "resistivity_times_mean_free_path_along_worst_axis_1e-16_ohm_m2": 19.7}, "structure": {"cell": {"a": 13.604, "b": 6.112, "c": 4.547, "beta": 100.3}, "sites": [["Nb", "4g", 0, 0.2464, 0], ["Nb", "8j", 0.1598, 0.2515, 0.6996], ["Ni", "2c", 0, 0, 0.5], ["Ru", "2d", 0, 0.5, 0.5], ["Ru", "4i", 0.1705, 0, 0.2143], ["Ru", "4i", 0.3233, 0, 0.7921]], "relaxed_in": "r²SCAN", "starting_structure": "a calculated one from the Alexandria database"}, "ground_state": {"method": "r²SCAN", "program": "dft", "energy_above_hull_meV_per_atom": 67, "magnetic_order": "none"}, "notes_on_the_results": {"notes": ["The plasma frequency is 3.50 eV at 7° from c, 3.27 along b and 2.90 at 7° from the normal to the bc plane, with a root mean square of 3.23. On their own k-mesh, these sums have 0.68 states per eV and atom at the Fermi level.", "The resistivity times λ is 13.7 × 10⁻¹⁶ Ω m² at 2° from c, 16.2 along b and 19.7 at 2° from the normal to the bc plane, with a harmonic mean of 16.1."]}, "run_times": {"this_property": ["r²SCAN single point with band energies, 34 runs (12 atoms, 243 k-points): from 18 s (bands at 320 k-points) to 75 s (bands at 957 k-points) on 16 vCPUs, summing to 22 min.", "BoltzTraP2, band interpolation and Boltzmann transport, 4 runs (12 atoms, 9 bands): from 5 s (121 irreducible k-points) to 37 s (2,342 irreducible k-points) on 4 vCPUs (AMD EPYC), summing to 55 s.", "BoltzTraP2, band interpolation and Boltzmann transport, 2 runs (12 atoms, 9 bands): 1.8 min (6,776 irreducible k-points) and 11 min (14,355 irreducible k-points) on 32 vCPUs.", "Together these used 13 vCPU-hours."]}}